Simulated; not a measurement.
{"formula": "HoPtBi", "space_group": "F-43m", "property": "plasma frequency and Fermi velocity", "method": {"name": "r²SCAN", "program": "Our DFT code and BoltzTraP2 26.3.1", "known_error": "In our tests on 28 metals, its plasma frequencies missed the measured ones by 13% in the median and were mostly too high, most of all in the magnets Fe and FeSn, at 1.7 and 2.6 times the measured."}, "notes": ["The remaining notes are on the crystal's structure and ground state.", "Ho is calculated as trivalent, with its 4f electrons held in the core, so their moment and levels are left out. Its PAW file is pslibrary's, regenerated with an added f projector that was set by agreement with VASP.", "The ground state's values with spin–orbit coupling are our DFT code's without it, plus the changes that VASP finds in r²SCAN, since our DFT code can't add it with our PAW files that hold 4f electrons in the core."], "caution": "Some of these results are doubtful; see the notes after them.", "values": {"plasma_frequency_eV": null, "rms_fermi_velocity_1e5_m_per_s": null, "resistivity_times_mean_free_path_1e-16_ohm_m2": null}, "structure": {"cell": {"a": 6.668}, "sites": [["Ho", "4a", 0, 0, 0], ["Pt", "4c", 0.25, 0.25, 0.25], ["Bi", "4b", 0.5, 0.5, 0.5]], "relaxed_in": "r²SCAN", "starting_structure": "a calculated one from the Materials Project"}, "ground_state": {"method": "r²SCAN", "program": "our DFT code", "energy_above_hull_meV_per_atom": 0, "magnetic_order_without_4f_moments": "none"}, "notes_on_the_results": {"notes": ["BoltzTraP2 interpolated the bands from 1540 irreducible k-points. The sums over the Fermi surface are at 300 K, without spin–orbit coupling. The plasma frequency is Drude's, unscreened. All electrons are taken to have one mean free path λ, which isn't calculated. Correlations that make electrons heavier are left out. The figures below failed a check, so they are only a guide, and aren't given as values.", "The plasma frequency is 0.32 eV in all directions. The root-mean-square velocity is 2.93 × 10⁵ m/s.", "The resistivity times λ is 1500 × 10⁻¹⁶ Ω m² in all directions. A product of over 999 isn't given as a value, since it is only rough, and the k-mesh's noise can make it far too low.", "With under 0.02 states per eV and atom at the Fermi level the sums are unsure, since the k-meshes may miss or misjudge such small pockets of carriers. The valence and conduction bands overlap by next to nothing, if at all, so the number of carriers depends strongly on the temperature.", "The remaining notes are on the crystal's structure and ground state.", "The ground state's bands, in r²SCAN, touch or overlap only slightly, and that functional can close a real gap."]}, "run_times": {"this_property": ["Our DFT code, r²SCAN single point with band energies, 8 runs (3 atoms, 9×9×9 k-mesh): from 6 s (bands at 45 k-points) to 17 s (bands at 624 k-points) on 4 vCPUs (AMD EPYC), summing to 75 s.", "Our DFT code, r²SCAN single point with band energies (3 atoms, 9×9×9 k-mesh, bands at 1,540 k-points): 13 s on 16 vCPUs (AMD EPYC).", "BoltzTraP2, band interpolation and Boltzmann transport, 5 runs (3 atoms, 3 bands): from 3 s (45 irreducible k-points) to 36 s (1,540 irreducible k-points) on 4 vCPUs (AMD EPYC), summing to 57 s.", "Together these used 12 vCPU-minutes."]}}